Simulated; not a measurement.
{"formula": "Cd2TeSe", "space_group": "R3m", "property": "second-order optical susceptibility", "method": {"name": "r²SCAN perturbation theory to third order, for the electrons at low frequency with the ions held, on the structure from r²SCAN+rVV10", "program": "The DFT code, with our own scripts for the figures over directions", "known_error": "The error of these figures isn't known, since our tests against measurement counted no such run."}, "notes": ["The response has local fields but no excitons, and keeps r²SCAN's own gap, which is about 0.7 eV on its k-mesh, though a mesh can miss the band edges.", "If spin–orbit coupling, which this response leaves out, makes the real gap narrower than r²SCAN's is without it, the electrons' response is probably larger, and if it closes or inverts the gap these values don't hold.", "The remaining notes are on the crystal's structure and ground state.", "Without spin–orbit coupling, a narrow gap in r²SCAN+rVV10 of a compound of Sb, Te, Hg or Tl can be too wide as well as too narrow.", "With spin–orbit coupling a gap in r²SCAN+rVV10 is usually too narrow, so it needn't be nearer the real one than the gap without."], "caution": "Some of these results are doubtful; see the notes after them.", "structure": {"cell": {"a": 4.462, "c": 21.862}, "sites": [["Cd", "3a", 0, 0, 0], ["Cd", "3a", 0, 0, 0.4894], ["Te", "3a", 0, 0, 0.6184], ["Se", "3a", 0, 0, 0.1207]], "relaxed_in": "r²SCAN+rVV10", "starting_structure": "a calculated one from the Alexandria database"}, "values": {"powder_d_pm_per_V": null, "largest_d_with_pump_and_harmonic_polarised_alike_pm_per_V": null}, "ground_state": {"method": "r²SCAN+rVV10", "program": "dft", "energy_above_hull_meV_per_atom": 19, "magnetic_order": "none"}, "notes_on_the_results": {"notes": ["This run failed a check, so its figures are only in these notes, as calculated, and aren't given as values. In r²SCAN+rVV10 the least direct gap is only 0.62 eV, under our limit of 0.7 eV, below which a response of third order depends strongly on the gap, and may not be converged.", "d = χ⁽²⁾/2 in pm/V, with x along a and z along c: d₃₃ = +76.9, d₂₂ = −40.9, d₃₁ = −20.7, and symmetry gives the rest.", "Kurtz and Perry's root mean square over orientations, as for a powder, is 43.4 pm/V. With the pump and its harmonic polarised alike, d reaches 76.9 pm/V, along c.", "The electrons' refractive index at low frequency is 2.685 for light polarised across c and 2.683 along it. Miller's ratio, the powder's d over the cube of the mean susceptibility of 6.20, is 0.182 pm/V. The run bounds its own numerical error at 0.01 pm/V in an entry of d."]}, "run_times": {"this_property": ["r²SCAN DFPT Raman tensors and χ⁽²⁾ with their ground state (4 atoms, 5×5×5 k-mesh, 12×12×12 k-mesh for the density and further k-points of its own for the field's response): 3.7 min on 16 vCPUs (AMD EPYC)."]}}